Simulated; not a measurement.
{"formula": "La2PdAu", "space_group": "Pmc2_1", "property": "Mössbauer parameters", "of": {"nucleus": "197Au"}, "method": {"name": "r²SCAN", "program": "dft", "known_error": "Those of linear gold(I) were 11 to 38% too small, and those of square-planar gold(III) up to 1.9 mm/s off, most of all where the measured one is near zero."}, "notes": ["Spin–orbit coupling is left out, which can move the gradients at and beside Au. In our tests it moved some heavy elements' by next to nothing, and Bi's in Bi₂Se₃ by over half.", "The line was fitted to shifts from −1.47 to +2.45 mm/s, so one outside that range may be further off."], "values": {"sites": {"Au": {"isomer_shift_mm_per_s": null, "quadrupole_splitting_mm_per_s": -1.8, "Vzz_1e21_V_per_m2": -15.6, "asymmetry": 0.72, "Vzz_axis": "along a"}}}, "structure": {"cell": {"a": 4.807, "b": 5.837, "c": 7.595}, "sites": [["La", "2a", 0, 0.1149, 0], ["La", "2b", 0.5, 0.3942, 0.3728], ["Pd", "2a", 0, 0.3991, 0.6435], ["Au", "2b", 0.5, 0.102, 0.7251]], "relaxed_in": "r²SCAN", "starting_structure": "a guess, made by putting other elements into a known structure and scaling its cell"}, "ground_state": {"method": "r²SCAN", "program": "dft", "energy_above_hull_meV_per_atom": 4, "magnetic_order": "none"}, "notes_on_the_results": {"notes": ["The parameters are for atoms at rest. Velocities are for the γ ray of 77.3 keV. The splitting has the sign of eQVzz, for the ground level's tabulated quadrupole moment Q of +547 mb (Stone, IAEA, INDC(NDS)-0833, 2021).", "At Au the isomer shift comes out as +7.42 mm/s.", "By Löwdin's projections in the DFT code, Au's d orbitals hold 9.56 electrons, and dxy + dx²−y² − (dxz + dyz)/2 − dz² is 0.00, with z along the axis of Vzz. These counts move charge from anions to cations, so they compare only between sites with like neighbours, and to about 0.03 electron. A positive imbalance makes Vzz more positive, but uneven p orbitals, which aren't counted, often outweigh it.", "The isomer shift is against a source in Pt, from the density at the nucleus by a straight line that is fitted to the measured shifts of 12 sites. It misses those by nearly a fifth of their range, so the shift isn't given as a value."]}, "run_times": {"this_property": ["r²SCAN single point with electric field gradients (8 atoms, 1,872 k-points): 39 s on 16 vCPUs (Intel Xeon).", "r²SCAN single point with electric field gradients on a coarser k-mesh as a check (8 atoms, 864 k-points): 2.1 min on 4 vCPUs (Intel Xeon).", "r²SCAN single point (8 atoms, 420 k-points): 90 s on 4 vCPUs (Intel Xeon).", "Together these used 25 vCPU-minutes."]}}